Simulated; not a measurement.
{"formula": "Hf3Co8Cu", "space_group": "R3m", "property": "magnetic moments under pressure", "method": {"name": "r²SCAN, from cells of slightly less and more volume with the shape and atoms relaxed, at 0 K", "program": "dft", "known_error": "In our tests of r²SCAN on three strongly magnetic metals, the net moment's fall with pressure was within 12% of the measured one in two of them, but three times too small in YFe₂, and in 29 crystals whose d ln m/d ln V was 1 or more, another meta-GGA found no magnetic order in half, and typically differed by a factor of two in the rest."}, "notes": ["The values leave out spin–orbit coupling.", "The remaining notes are on the crystal's structure and ground state.", "r²SCAN puts the magnetic metals Cr, Fe and Co too low in energy beside many of their compounds, so one that has been made can seem unstable, most of all where that element is among its competing phases.", "r²SCAN can give a metal moments that are too large, or that the real one lacks, and can choose the wrong order."], "structure": {"cell": {"a": 4.816, "c": 23.523}, "sites": [["Hf", "3a", 0, 0, 0], ["Hf", "3a", 0, 0, 0.129], ["Hf", "3a", 0, 0, 0.5144], ["Co", "3a", 0, 0, 0.3171], ["Co", "3a", 0, 0, 0.8175], ["Co", "9b", 0.1666, 0.8334, 0.4], ["Co", "9b", 0.1652, 0.8348, 0.9016], ["Cu", "3a", 0, 0, 0.6343]], "relaxed_in": "r²SCAN", "starting_structure": "a calculated one from the Alexandria database"}, "values": {"log_moment_slope_with_log_volume": 1.33, "hydrostatic_bulk_modulus_GPa": 177}, "ground_state": {"method": "r²SCAN", "program": "dft", "energy_above_hull_meV_per_atom": 38, "magnetic_order": "ferromagnetic"}, "notes_on_the_results": {"notes": ["With 2% less and more volume (steps of 0.02 in ln V), and the shape and atoms relaxed, in the same magnetic order, the pressure changes by +3.70 and −3.37 GPa, which is a bulk modulus of 177 GPa. Each 1% of volume changes a by 0.34% and c by 0.32%.", "The integral of the spin density's size, which is 1.23 μB per atom, changes by −2.69% when squeezed and by +2.62% when stretched, so d ln m/d ln V is 1.33. The net moment changes by −0.202 and +0.208 μB per formula unit."]}, "run_times": {"this_property": ["r²SCAN relaxation in a fixed cell, 5 runs (12 atoms, 500 k-points, spin-polarised, 3 steps): 46 s to 1.8 min each on 16 vCPUs, summing to 5.4 min."]}}